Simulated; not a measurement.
{"formula": "CsKWS4", "space_group": "P2_1/m", "property": "refractive index and optical absorption", "method": {"name": "r²SCAN+rVV10 by independent particles, moved to HSE06's gap, without excitons, local fields, phonons or spin–orbit coupling", "program": "dft", "known_error": "In our tests on 54 crystals with direct gaps over 1.2 eV, it missed the refractive index measured below the gap by 3% on average, while Abbe numbers were about a quarter too high, and absorption near the edge was often only half the measured."}, "notes": ["If p, d or f levels of W form a band edge, spin–orbit coupling mixes them, which can brighten a weak or forbidden transition, though not one that parity forbids, and can shrink the spread between polarisations.", "The onsets share the error of HSE06's gap. In our tests on 150 semiconductors to which it gave 1 to 4 eV, HSE06 missed the measured gap by 0.3 eV on average, and was up to about 1 eV too narrow in ionic ones.", "Coordinates of k are in the reciprocal axes of the conventional cell.", "The remaining notes are on the crystal's structure and ground state.", "The gap in r²SCAN+rVV10 is typically 20 to 30% too narrow, by our tests."], "values": {"refractive_index_at_long_wavelengths": 2.19, "electronic_permittivity": 4.79, "refractive_index_at_589_nm": 2.36, "refractive_index_at_589_nm_by_polarisation": {"at 3° from c": 2.31, "nearly perpendicular to the bc plane": 2.38, "along b": 2.39}, "birefringence_at_long_wavelengths": 0.046, "birefringence_at_589_nm": 0.077, "abbe_number": 7.5, "onset_of_direct_absorption_at_1_per_μm_eV": 2.93, "onset_above_band_gap_eV": 0.04, "onset_of_direct_absorption_at_10_per_μm_eV": 3.2, "direct_absorption_at_589_nm_per_μm": 0, "efficiency_of_an_ideal_solar_cell_0.5_μm_thick_by_direct_absorption_percent": 5.4}, "structure": {"cell": {"a": 6.488, "b": 6.996, "c": 9.776, "beta": 107.14}, "sites": [["Cs", "2e", 0.2289, 0.25, 0.1079], ["K", "2e", 0.8065, 0.25, 0.5075], ["W", "2e", 0.3827, 0.25, 0.7179], ["S", "2e", 0.3022, 0.25, 0.482], ["S", "2e", 0.733, 0.25, 0.8159], ["S", "4f", 0.2426, -0.0032, 0.7867]], "relaxed_in": "r²SCAN+rVV10", "starting_structure": "a calculated one from the Alexandria database"}, "ground_state": {"method": "r²SCAN+rVV10", "program": "dft", "energy_above_hull_meV_per_atom": 0, "magnetic_order": "none"}, "notes_on_the_results": {"notes": ["Every transition is moved up by 0.58 eV, which makes the least direct gap 2.90 eV, as in HSE06. That is also its band gap, to within 0.02 eV.", "The transition across r²SCAN+rVV10's least direct gap, at the zone-boundary point k = (0.5, 0, 0), is weak: its Kane energy 2|p|²/m is 0.62 eV, as a mean over polarisations. That is summed over the 2 transitions within about 0.03 eV of the lowest. The first transition at that point whose mean Kane energy is 1 eV or more lies 0.37 eV higher.", "Some polarisation reaches 1 per μm at 2.90 eV, and at 3.17 eV all of them do, a spread of 0.27 eV. The first polarisation lies along b and the last along c, 90° apart.", "Up to 10 eV, the mean ε₂, smoothed by 0.1 eV, has peaks of 6.3 at 3.7 eV, 7.8 at 4.8 eV, 3.9 at 5.9 eV and 5.4 at 7.4 eV.", "Sunlight (AM1.5G) offers 2.5 mA/cm² above the band gap of 2.89 eV, of which a film 500 nm thick on a mirror, with no reflection at its front, absorbs 2.3. With only the radiative loss of a perfect absorber with that gap, a film's efficiency would be 5.4%."]}, "run_times": {"this_property": ["HSE06 single point with band energies (14 atoms, 24 k-points, bands at 5 k-points): 21 s on 16 vCPUs (Intel Xeon).", "r²SCAN+rVV10 single point with independent-particle optics (14 atoms, 40 k-points, 141 bands, k·p interpolation between the k-points): 1.9 min on 4 vCPUs (Intel Xeon).", "r²SCAN+rVV10 single point with independent-particle optics (14 atoms, 40 k-points, 1 k-point for the optics, 37 empty bands): 45 s on 4 vCPUs (Intel Xeon).", "Together these used 16 vCPU-minutes."]}}